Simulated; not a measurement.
{"formula": "Ca2GeP2", "space_group": "Cmc2_1", "property": "electronic permittivity and Born charges", "method": {"name": "HSE06 perturbation theory, with the ions held, on the structure from r²SCAN", "program": "dft", "known_error": "In our tests of HSE06 on 19 crystals without moments, the electronic permittivity was typically 2% from the measured one, and at worst 35% too low."}, "notes": ["The structure's stability wasn't tested in HSE06."], "caution": "Some of these results are doubtful; see the notes after them.", "structure": {"cell": {"a": 3.809, "b": 19.024, "c": 6.204}, "sites": [["Ca", "4a", 0, 0.0357, 0], ["Ca", "4a", 0, 0.1952, 0.2978], ["Ge", "4a", 0, 0.3883, 0.1929], ["P", "4a", 0, 0.1872, 0.7817], ["P", "4a", 0, 0.4192, 0.8246]], "relaxed_in": "r²SCAN", "starting_structure": "a calculated one from the Alexandria database"}, "values": {"electronic_permittivity": null, "refractive_index": null, "principal_refractive_indices": null, "birefringence": null, "reflectance_below_the_gap": null, "electronic_polarisability_Å3_per_formula_unit": null, "electronic_permittivity_tensor": null, "born_charges_e": null}, "ground_state": {"method": "r²SCAN", "program": "dft", "energy_above_hull_meV_per_atom": 89, "magnetic_order": "none"}, "notes_on_the_results": {"notes": ["Those differ slightly, which adds to the error of any difference between the runs, and can by itself fail a check.", "The numbers that follow are only as calculated, and are too unsure to count as results. The response to a field didn't converge with the k-points of our usual mesh, and no finer one was run.", "Electronic permittivity ε∞, with the ions held: 10.28 along a, 9.20 along b and 9.38 along c, with a mean of 9.62. Well below the gap and above the vibrations, the mean gives a refractive index of 3.102, and the birefringence is 0.173.", "Born charges in e, as means over directions: Ca1 +2.67, Ca2 +2.27 (principal values +1.71, +2.04 and +3.08), Ge +0.94 (principal values −0.25, +1.30 and +1.77), P1 −2.85 (principal values −3.43, −2.90 and −2.22), P2 −3.04 (principal values −3.89, −2.80 and −2.42).", "Where the gap without exact exchange is narrow or closed, as it is here, HSE06's electronic permittivity can be far off.", "The remaining notes are on the crystal's structure and ground state.", "In a separate calculation of its elastic constants at 0 K, a strain lowered the structure's energy, so it came out mechanically unstable. These values are for it undistorted.", "Another structure of this formula, one built by analogy with a form of Ba₂GeP₂, in space group P2_1/c, lies 30 meV per atom below the crystal.", "In r²SCAN, a gap as narrow as this crystal's is often half the real one, or less."]}, "run_times": {"this_property": ["HSE06 single point (10 atoms, 36 k-points): 25 s on 16 vCPUs (Intel Xeon).", "HSE06 DFPT permittivity and Born charges with their ground state (10 atoms, 36 k-points): 21 min on 16 vCPUs (Intel Xeon).", "r²SCAN DFPT permittivity and Born charges with their ground state (10 atoms, 36 k-points): 2.8 min on 4 vCPUs (Intel Xeon).", "r²SCAN DFPT permittivity and Born charges with their ground state (10 atoms, 135 k-points, 336-point k-mesh for the density and further k-points of its own for the field's response): 82 s on 16 vCPUs (Intel Xeon).", "Together these used 6.4 vCPU-hours."]}}